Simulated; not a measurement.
{"formula": "BaRu4Sb12", "space_group": "Im-3", "property": "phonon-limited electrical resistivity", "method": {"name": "An attempt at harmonic phonons and their coupling to the electrons by linear response in r²SCAN, without spin–orbit coupling, and then at the Boltzmann equation, whose result our own script scales to the converged plasma energy", "program": "dft"}, "notes": ["The DFT code relaxed the crystal again in r²SCAN, where its volume is the same. Linear response gave its harmonic phonons and their coupling to the electrons, on a mesh that stands for a supercell 16 Å wide. The electrons' smearing of 0.4 eV, with which the phonons were calculated, can hide a weak charge-density wave. For the sums over the Fermi surface, the phonons and their coupling were interpolated onto a much denser mesh."], "caution": "Some of these results are doubtful; see the notes after them.", "structure": {"cell": {"a": 9.378}, "sites": [["Ba", "2a", 0, 0, 0], ["Ru", "8c", 0.25, 0.25, 0.25], ["Sb", "24g", 0, 0.1596, 0.3444]], "relaxed_in": "r²SCAN", "starting_structure": "a calculated one from the Materials Project"}, "values": {"resistivity_300K_microohm_cm": null}, "ground_state": {"method": "r²SCAN", "program": "dft", "energy_above_hull_meV_per_atom": 0, "magnetic_order": "none"}, "notes_on_the_results": {"notes": ["No value is given. Its Fermi surface has features that are too fine for the mesh. There were 2 runs, in which the phonons' mesh, the k-points and the Fermi surface's mesh stood for supercells of the following widths. At 16, 32 and 81 Å, the Fermi surface wasn't well resolved, and λ was 0.18. At 16, 32 and 114 Å, the same happened. No larger mesh was tried, by our limits on a calculation's memory and time.", "The run's numbers follow all the same. They may be far off.", "By the Boltzmann equation, phonons give a perfect crystal 110 μΩ cm at 300 K.", "Carriers, in r²SCAN: a plasma energy of 1.56 eV, 0.23 states per eV per atom at the Fermi level, and a root mean square speed of 0.31 × 10⁶ m/s. The density of states is averaged over much less than 0.1 eV, and a mean over that range differs from it.", "Scattering: λ = 0.18, and λ_tr = 0.19 with each collision counted by how much it turns the current. Half of λ_tr comes from phonons under 15.8 meV. The lifetime, by Drude's formula, is 18.2 fs.", "In μΩ cm, the resistivity is 1207 λ_tr over the square of the plasma energy in eV, times 0.97 for how fully 300 K excites the phonons, and times 1.21 for the rest: the current favours the states that scatter least, and the bands change within kT of the Fermi level. With only the temperature and the phonons' excitation changed, as in Ziman's formula, it rises by 0.356% per K at 300 K, and falls to 18.5 μΩ cm at 77 K, where that formula errs high. Half of the resistivity at 77 K comes from phonons under 15.0 meV.", "The mean free path, weighted by the current, is 6.64 nm. A square wire 8 nm wide along an edge of the cubic cell would have 177 μΩ cm, if its walls scatter every electron diffusely. Wires in other directions may differ: in our two tests on cubic metals, they gave up to 7% more in NiAl, and about twice as much in ReO₃.", "By Drude's formula, the resistivity is scaled from the plasma energy on the Fermi surface's mesh to the converged one. The mean free path isn't scaled, and its change with the mesh isn't given. With an eighth of the points on the mesh for the Fermi surface, the resistivity comes out within 1%, and the wire's differs by under 1%. The density of states on the mesh for the Fermi surface is 12% below the converged one, so λ is probably about as much too low. The figure that is given for the states at the Fermi level is the converged one, and not the mesh's. These numbers are from the run at 16, 32 and 114 Å.", "The remaining notes are on the crystal's structure and ground state.", "The ground state's Fermi level lies about 1.1 eV below a gap of about 0.5 eV, with 2 holes between them for every 17 atoms."], "on_the_method": {"known_error": "In our tests it gave 0.35 to 1.6 times the measured resistivities of 37 compounds, and typically 0.85 times. Those runs had passed the checks that this one failed."}}, "run_times": {"this_property": ["r²SCAN single point, 2 runs (17 atoms): 11 s (3×3×3 k-mesh) and 37 s (6×6×6 k-mesh) on 4 vCPUs (Intel Xeon).", "r²SCAN relaxation (17 atoms, 5×5×5 k-mesh, 2 steps): 9 s on 16 vCPUs (Intel Xeon).", "r²SCAN DFPT electron–phonon coupling with its ground state, Boltzmann resistivity and Eliashberg equations, 2 runs (17 atoms, 4×4×4 k-mesh, 2×2×2 q-mesh): 14 min (10×10×10 fine k- and q-mesh) and 15 min (14×14×14 fine k- and q-mesh) on 60 vCPUs (Intel Xeon).", "Together these used 29 vCPU-hours."]}}